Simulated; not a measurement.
{"material": "P6/mmm ThIr₅(10-10) on Fm-3m LaS(100)", "family": "joints between two conductors", "design": {"substrate": "LaS", "film": "ThIr5", "fit": 1}, "method": "One abrupt interface between two stoichiometric slabs in vacuum, at 0 K, with the film strained to the substrate. Indices are on the axes of each space group's standard setting. Each crystal was relaxed beforehand in r²SCAN+rVV10 in VASP. The learned potential PET-MAD ranked its faces and endings, and with D3 chose the arrangement, and but for magnetic metals and some other magnets set the film's thinning and inner displacements and each slab's far face, which DFT holds as they are. r²SCAN+rVV10 in our DFT code (PAW, 480 eV, dipole correction) relaxed up to 6 Å on each side of the interface, and the same atoms of each slab alone, for up to three pairs of endings. The values are those of the pair with the highest work of separation less the cost of its two cuts, which is the potential's less what the bare slabs gain in DFT.", "check_against_measurements": {"summary": "The works were compared with published values for 30 pairs. The 6 pairs of solid elements, whose values rest on estimated surface energies, were 0.27 J/m² off (root mean square), but the 24 of a metal on a carbide, nitride or boride, mostly measured as liquid drops and then raised by 28% (the median by which the solid metals' calculated surface energies exceed their liquids' measured surface tensions), were 1.3 J/m² too high on average, and their differences hardly beat predicting none (1.15 against 1.26 J/m²). The work functions of 41 faces, nearly all of elements, were 0.31 eV off, and 0.11 eV too low on average. Works between other compounds, and the distance, are unchecked. About a fifth of the library was added after this comparison: most of its magnets, ordered alloys and semimetals, every crystal of over 24 atoms, and those with Pr, Nd or a noble gas.", "properties": {"work of separation": {"bar": "missed, with an error in a change of 1.18 J/m², against a bar of 0.45 and 1.44 for predicting no change", "least_change_taken_as_resolved": "1.45 J/m²"}, "contact potential": {"bar": "missed, with an error in a change of 0.41 eV, against a bar of 0.30 and 0.82 for predicting no change", "least_change_taken_as_resolved": "0.45 eV"}}}, "warnings": ["Nothing tests how far the two crystals would react in time, or whether this interface could be grown. Other faces, endings or oxygen contents can give very different values."], "substrate": {"formula": "LaS", "space_group": "Fm-3m", "lattice_lengths_A": [5.866, 5.866, 5.866], "face": "(100)", "cells_in_the_ending": 1, "outer_planes_before_relaxing": "LaS, LaS at 2.9 Å", "on_the_relaxed_bare_face": "each element's outermost atom lies at a depth of 0.0 Å for S and 0.3 Å for La", "bare_work_function_eV": 2.04}, "film": {"formula": "ThIr5", "space_group": "P6/mmm", "lattice_lengths_A": [5.281, 5.281, 4.333], "face": "(10-10)", "cells_in_the_ending": 1, "outer_planes_before_relaxing": "Ir, Ir₂ at 0.8 Å, Ir at 1.5 Å", "on_the_relaxed_bare_face": "each element's outermost atom lies at a depth of 0.0 Å for Ir and 2.8 Å for Th", "note": "The lattice lengths are the unstrained crystal's, and the bare levels the strained film's.", "bare_work_function_eV": 5.56}, "fit": "3 cells of ThIr₅(10-10) on 4 of LaS(100), with [0001] along [011], in 68.8 Å² and 86 atoms; the film is strained by +4.7% and −4.3% in the plane and −0.8% along its normal", "values": {"work_of_separation_J_per_m2": 2.64, "shortest_distance_across_A": 2.92, "contact_potential_eV": 3.52}, "standard_errors": {}, "definitions": {"work_of_separation_J_per_m2": "The energy to part the interface into two relaxed slabs, with the film still strained.", "shortest_distance_across_A": "The shortest distance between an atom of the substrate and one of the film.", "contact_potential_eV": "The film's work function less the substrate's, on the bare faces that join."}, "search": ["the learned potential PET-MAD, with D3's dispersion, relaxed 32 placings of 2 pairs of endings, and has a work of separation of 2.88 J/m² for this one", "LaS ends, before relaxing and in one cell of its face, in LaS, LaS at 2.9 Å", "ThIr₅ ends, before relaxing and in one cell of its face, in Ir, Ir₂ at 0.8 Å, Ir at 1.5 Å"], "other_endings": ["in the same DFT with ThIr₅ ending in ThIr, Ir at 1.5 Å, Ir₂ at 2.3 Å, which ranks 0.65 J/m² behind: contact potential +1.65 eV and work of separation 1.96 J/m², with a bare work function of 3.69 eV for ThIr₅ and Ir–La nearest across (its joined cell's furthest atom, of Ir, moved 0.43 Å)"], "bonding": "shortest distance across 2.92 Å (Ir–La, the film's atom first); contacts within 1.17 times their covalent radii and 0.7 Å of both atoms' shortest: Ir–La 27.6 per nm² at 2.92–3.66 Å", "structure": {"cell_A": [[4.148, 0.0, 0.0], [0.0, 16.591, 0.0], [0.0, 0.0, 38.4]], "symbols": "La S La S La S La S La S La S La S La S La S La S La S La S La S La S La S La S Th Ir Ir Ir Ir Ir Th Ir Ir Ir Ir Ir Th Ir Ir Ir Ir Ir Th Ir Ir Ir Ir Ir Th Ir Ir Ir Ir Ir Th Ir Ir Ir Ir Ir Th Ir Ir Ir Ir Ir Th Ir Ir Ir Ir Ir Th Ir Ir Ir Ir Ir", "substrate_atoms": 32, "positions_from_the_learned_potential_A": [[2.07, 2.08, 7.59], [4.15, 0.01, 7.35], [4.15, 0.0, 10.39], [2.07, 2.08, 10.4], [2.08, 2.08, 13.29], [0.0, 16.59, 13.4], [0.01, 0.07, 16.83], [2.08, 2.08, 16.06], [2.07, 6.23, 7.59], [4.15, 4.15, 7.35], [4.15, 4.15, 10.39], [2.07, 6.23, 10.4], [2.08, 6.22, 13.32], [0.0, 4.15, 13.39], [0.0, 4.1, 16.83], [2.07, 6.14, 16.1], [2.07, 10.38, 7.59], [4.15, 8.3, 7.35], [4.15, 8.3, 10.39], [2.07, 10.37, 10.4], [2.08, 10.37, 13.41], [0.0, 8.3, 13.41], [0.0, 8.18, 17.01], [2.07, 10.34, 16.21], [2.07, 14.52, 7.59], [4.15, 12.45, 7.35], [4.15, 12.45, 10.39], [2.07, 14.52, 10.4], [2.08, 14.51, 13.36], [0.0, 12.44, 13.4], [4.14, 12.48, 17.2], [2.07, 14.6, 16.15], [2.06, 15.28, 30.74], [4.14, 13.09, 31.05], [2.07, 1.51, 29.65], [4.14, 0.09, 28.93], [4.14, 13.85, 28.55], [2.06, 15.38, 27.92], [2.06, 12.64, 26.46], [4.14, 15.64, 26.5], [2.06, 15.36, 25.0], [4.14, 13.89, 24.42], [4.14, 0.07, 24.07], [2.07, 12.64, 23.34], [2.07, 15.44, 22.09], [4.14, 12.83, 21.95], [2.06, 1.72, 19.11], [4.14, 0.36, 19.81], [4.14, 14.33, 19.9], [2.06, 15.59, 19.14], [2.06, 9.75, 30.74], [4.14, 7.56, 31.05], [2.07, 12.57, 29.65], [4.14, 11.15, 28.93], [4.14, 8.32, 28.55], [2.06, 9.85, 27.92], [2.06, 7.11, 26.46], [4.14, 10.11, 26.5], [2.06, 9.83, 25.0], [4.14, 8.36, 24.42], [4.14, 11.13, 24.07], [2.07, 7.1, 23.33], [2.07, 9.88, 22.09], [4.14, 7.2, 21.93], [2.07, 12.8, 19.47], [4.14, 11.3, 19.96], [4.14, 8.72, 19.9], [2.06, 10.06, 19.16], [2.06, 4.22, 30.74], [4.14, 2.03, 31.05], [2.07, 7.04, 29.65], [4.14, 5.62, 28.93], [4.14, 2.79, 28.55], [2.06, 4.32, 27.92], [2.06, 1.58, 26.46], [4.14, 4.58, 26.5], [2.06, 4.3, 25.0], [4.14, 2.83, 24.42], [4.14, 5.6, 24.07], [2.07, 1.58, 23.33], [2.06, 4.36, 22.1], [4.14, 1.74, 21.93], [2.07, 7.32, 19.28], [4.14, 5.84, 19.81], [4.14, 3.12, 19.79], [2.07, 4.51, 19.17]], "relaxed_positions_A": [[2.07, 2.08, 7.59], [4.15, 0.01, 7.35], [4.15, 0.0, 10.39], [2.07, 2.08, 10.4], [2.07, 2.06, 13.27], [-0.0, 16.58, 13.42], [-0.0, 0.03, 16.87], [2.07, 2.05, 16.07], [2.07, 6.23, 7.59], [4.15, 4.15, 7.35], [4.15, 4.15, 10.39], [2.07, 6.23, 10.4], [2.07, 6.22, 13.29], [-0.0, 4.14, 13.42], [-0.0, 4.1, 16.79], [2.07, 6.15, 16.08], [2.07, 10.38, 7.59], [4.15, 8.3, 7.35], [4.15, 8.3, 10.39], [2.07, 10.37, 10.4], [2.07, 10.36, 13.36], [-0.0, 8.29, 13.41], [-0.0, 8.17, 17.02], [2.08, 10.33, 16.18], [2.07, 14.52, 7.59], [4.15, 12.45, 7.35], [4.15, 12.45, 10.39], [2.07, 14.52, 10.4], [2.07, 14.51, 13.32], [-0.0, 12.44, 13.41], [4.15, 12.47, 17.11], [2.07, 14.55, 16.12], [2.07, 15.36, 30.74], [4.15, 13.17, 31.06], [2.08, 1.59, 29.65], [4.15, 0.17, 28.94], [4.15, 13.93, 28.55], [2.08, 15.46, 27.93], [2.07, 12.71, 26.46], [4.15, 15.72, 26.5], [2.08, 15.44, 25.0], [4.15, 13.97, 24.42], [4.15, 0.15, 24.07], [2.08, 12.7, 23.31], [2.07, 15.51, 22.06], [4.15, 12.84, 21.94], [2.05, 1.75, 19.33], [4.13, 0.29, 19.86], [4.13, 14.29, 19.83], [2.05, 15.59, 19.11], [2.07, 9.83, 30.74], [4.15, 7.64, 31.06], [2.08, 12.65, 29.65], [4.15, 11.23, 28.94], [4.15, 8.4, 28.55], [2.08, 9.93, 27.93], [2.07, 7.18, 26.46], [4.15, 10.19, 26.5], [2.08, 9.91, 25.0], [4.15, 8.44, 24.42], [4.15, 11.21, 24.07], [2.08, 7.17, 23.3], [2.07, 9.96, 22.06], [4.15, 7.24, 21.92], [2.06, 12.81, 19.44], [4.13, 11.34, 19.89], [4.13, 8.77, 19.88], [2.05, 10.09, 19.1], [2.07, 4.3, 30.74], [4.15, 2.11, 31.06], [2.08, 7.12, 29.65], [4.15, 5.7, 28.94], [4.15, 2.87, 28.55], [2.08, 4.4, 27.93], [2.07, 1.65, 26.46], [4.15, 4.66, 26.5], [2.08, 4.38, 25.0], [4.15, 2.91, 24.42], [4.15, 5.68, 24.07], [2.08, 1.64, 23.32], [2.07, 4.42, 22.07], [4.16, 1.77, 21.92], [2.06, 7.32, 19.36], [4.13, 5.84, 19.79], [4.13, 3.22, 19.83], [2.05, 4.57, 19.13]], "largest_force_eV_per_A": 0.052}, "run_times": ["structure search with the learned potential PET-MAD and D3 (86 atoms): 313 s on 16 vCPUs (AMD EPYC).", "r²SCAN+rVV10 relaxation of a slab in our DFT code, 5 runs (32 to 86 atoms): 54 to 675 s each on 16 vCPUs (Intel Xeon).", "r²SCAN+rVV10 single point of a slab in our DFT code, 5 runs (32 to 86 atoms): 29 to 288 s each on 16 vCPUs (Intel Xeon)."]}